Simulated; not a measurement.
{"formula": "Zn4(P2S6)3", "space_group": "C2/m", "property": "doping limits", "method": {"name": "r²SCAN+rVV10 supercells of the charged native defects, at one k-point, corrected for their size, and set against HSE06's band edges", "program": "VASP 6.6.1, with our DFT code for the band edges and the permittivity, and pydefect 0.10.1 for the correction", "known_error": "Where two crystals' limits differed by 0.75 eV or more, the one with the lower value had reached the higher measured carrier density in 26 of 26 p-type pairs, mostly against three oxides, and 36 of 47 n-type ones, and in wide gaps the limits can be too hopeful by 0.7 eV or more."}, "notes": ["A limit is the Fermi level at which the first of these native defects costs nothing, and says nothing of whether a dopant dissolves or is shallow.", "The remaining notes are on the crystal's structure and ground state.", "The gap in r²SCAN+rVV10 is typically 20 to 30% too narrow, by our tests."], "caution": "Some of these results are doubtful; see the notes after them.", "structure": {"cell": {"a": 18.169, "b": 10.608, "c": 6.531, "beta": 95.74}, "sites": [["Zn", "8j", 0.1255, 0.1738, 0.1751], ["P", "4i", 0.0241, 0, 0.8495], ["P", "4i", 0.2805, 0, 0.1228], ["P", "4i", 0.3751, 0, 0.7923], ["S", "4i", 0.0733, 0, 0.3441], ["S", "4i", 0.2583, 0, 0.7954], ["S", "4i", 0.3966, 0, 0.119], ["S", "8j", 0.0804, 0.1621, 0.829], ["S", "8j", 0.0842, 0.3498, 0.3419], ["S", "8j", 0.2474, 0.3383, 0.7469]], "relaxed_in": "r²SCAN+rVV10", "starting_structure": "a measured one from the Crystallography Open Database"}, "values": {"host_band_gap_eV": 2.77, "p_type_limit_above_valence_band_eV": 0.14, "n_type_limit_below_conduction_band_eV": null, "growth_for_these_limits": "the best for each doping"}, "ground_state": {"method": "r²SCAN+rVV10", "program": "our DFT code", "energy_above_hull_meV_per_atom": 0, "magnetic_order": "none"}, "notes_on_the_results": {"notes": ["The limits are from vacancies of Zn, P and S; the vacancy of a whole P₂S₆ group; interstitial Zn, P and S; the antisites Zn on P, Zn on S, P on Zn, P on S, S on Zn and S on P. Of the sites of S, only three were calculated. Net charges are in brackets, with any spin. The elements' usual charges are no guide here, so each is taken with its electrons paired at growing charges of both signs, up to one that is too great for it, and beyond 4 only as far as its ions' full charges lead. Unpaired electrons are tried where one of those states has a level for them. A listed state needn't be the defect's stable one anywhere in the gap, and at a high charge may include carriers that the host traps beside it. A defect that rebuilds its bonds in a way that wasn't calculated may cost less, which would make a limit too hopeful. No group was calculated as an interstitial. The supercell has 56 atoms, and its images lie 10.6 Å apart. There, at one mean-value k-point, away from Γ, VASP relaxed 267 defect structures with PBEsol, and then, with r²SCAN+rVV10, each defect's best at each charge that it held. A relaxation stops, often at its first step in the second functional, once it is predicted to gain under 4 meV more in the first or 8 meV in the second, and that gain is counted. One that runs out of steps may have up to 50 meV left. The size correction (after Kumagai and Oba) uses a static permittivity of 4.8 to 7.5 by axis.", "Aligned by the mean electrostatic potential, HSE06's valence-band top lies 0.43 eV below r²SCAN+rVV10's, and its conduction-band bottom 0.37 eV above r²SCAN+rVV10's, whose gap is 1.97 eV with the supercell's settings. The chemical potentials are bounded by the crystal's competing phases, calculated in our DFT code with r²SCAN+rVV10 at 0 K. Any lower form of its own formula is ignored.", "p-type limit: 0.14 eV, counted from the valence-band top into the gap. With the Fermi level there, interstitial Zn (2+) costs nothing. This is in the growth that favours p-type doping most, with chemical potentials, counted from the elements at 0 K, of −2.00 eV for Zn, −0.61 eV for P and −0.05 eV for S, in equilibrium with solid P₂S₇ from the Materials Project and solid P₄S₁₀ from the Materials Project.", "In that growth, with the Fermi level at the valence-band top, the formation energies, in the order in which the donors would pin it, are −0.28 eV for interstitial Zn (2+), 0.40 eV for P on Zn (2+, spin 1/2), 0.68 eV for P on Zn (3+), 0.63 eV for interstitial S (2+), 0.94 eV for interstitial P (3+), 0.42 eV for P on Zn (+), 1.26 eV for Zn on S (2+), 1.27 eV for interstitial P (2+, spin 1/2), 1.29 eV for S on Zn (2+), 0.70 eV for the P vacancy (+), 2.12 eV for the P vacancy (3+), 1.42 eV for the S vacancy (2+), 1.44 eV for the P vacancy (2+, spin 1/2), 1.45 eV for the Zn vacancy (2+), 2.41 eV for the Zn vacancy (3+, spin 1/2), 0.89 eV for interstitial S (+, spin 1/2), 1.02 eV for interstitial Zn (+, spin 1/2), 1.08 eV for S on Zn (+, spin 1/2), 3.26 eV for P on S (3+), 1.15 eV for the S vacancy (+, spin 1/2), 3.53 eV for Zn on P (3+, spin 1), 2.36 eV for the P₂S₆ vacancy (2+), 1.22 eV for S on P (+), 1.24 eV for P on S (+), 2.61 eV for P on S (2+, spin 1/2), 2.86 eV for Zn on P (2+, spin 1/2), 1.44 eV for interstitial P (+), 1.53 eV for the Zn vacancy (+, spin 1/2) and 1.78 eV for Zn on P (+). Where a defect costs more at a greater charge, by these energies it never takes that charge with the Fermi level in the gap. For the Zn vacancy (4+), the P₂S₆ vacancy (4+), interstitial P (5+), a lower form of Zn on P (3+, spin 1), P on S (5+) and P on S (7+) there is only a rough estimate from PBEsol, by which each would pin the Fermi level later. Interstitial Zn (2+) has 4 S at 2.35 to 2.38 Å.", "n-type limit: not settled, since the whole cell rearranged around one form of the S vacancy (2−) and one form of P on S (3−), which might pin first. The structures that did settle put it at 0.47 eV or more, counted from the conduction-band bottom into the gap. With the Fermi level at that value, the Zn vacancy (2−) costs nothing. This is with chemical potentials, counted from the elements at 0 K, of −1.69 eV for Zn, −0.12 eV for P and −0.28 eV for S, in equilibrium with solid P₄S₇ from the Materials Project and solid Zn₂P₂S₆ from the Materials Project.", "In that growth, with the Fermi level at the conduction-band bottom, the formation energies, in the order in which the acceptors would pin it, are −0.94 eV for the Zn vacancy (2−), −0.06 eV for P on S (−), 0.02 eV for the S vacancy (2−), 0.51 eV for S on Zn (4−), 0.37 eV for S on Zn (2−), 0.58 eV for P on S (3−), 0.91 eV for the P vacancy (3−), 0.93 eV for Zn on P (3−), 1.24 eV for interstitial P (3−), 0.43 eV for the Zn vacancy (−, spin 1/2), 0.86 eV for Zn on P (2−, spin 1/2), 1.45 eV for S on P (3−), 0.97 eV for P on S (2−, spin 1/2), 0.98 eV for the P vacancy (2−, spin 1/2), 1.01 eV for Zn on S (2−), 2.16 eV for S on P (4−, spin 1/2), 1.11 eV for S on P (2−, spin 1/2), 0.56 eV for the S vacancy (−, spin 1/2), 1.27 eV for interstitial S (2−), 0.65 eV for the P vacancy (−), 3.29 eV for S on P (5−), 1.34 eV for interstitial P (2−, spin 1/2), 4.10 eV for S on P (6−, spin 1/2), 5.66 eV for S on P (7−), 0.84 eV for P on Zn (−), 0.99 eV for Zn on P (−), 1.04 eV for interstitial P (−), 1.10 eV for S on Zn (−, spin 1/2), 1.24 eV for S on P (−) and 1.83 eV for interstitial S (−, spin 1/2). Where a defect costs more at a greater charge, by these energies it never takes that charge with the Fermi level in the gap. For the P vacancy (5−), the S vacancy (4−), the P₂S₆ vacancy (2−), the P₂S₆ vacancy (4−), interstitial Zn (2−), interstitial Zn (4−), a lower form of interstitial P (3−), a lower form of interstitial S (2−), interstitial S (4−), Zn on S (4−), P on Zn (3−), S on Zn (3−), a lower form of S on P (3−), a lower form of S on P (5−) and a lower form of S on P (7−) there is only a rough estimate from PBEsol, by which each would pin the Fermi level later. Around the Zn vacancy (2−), its 4 nearest S (at first 2.32 to 2.39 Å away) move by under 0.05 Å on average.", "HSE06 often falls short in a gap this wide. DD-RSH-CAM, a hybrid whose exact exchange follows the crystal's screening in r²SCAN, puts the band edges 3.5 eV apart, by our DFT code and without spin–orbit coupling. With its edges in place of HSE06's, the same defects would give a p-type limit of 0.53 eV. In our tests on four oxides and nitrides, published n-type limits lay within about 0.2 eV of DD-RSH-CAM's, and three p-type ones between the two hybrids'.", "The S vacancy (4+), the S vacancy (3+), interstitial Zn (4+), interstitial Zn (3+), interstitial S (4+), interstitial S (3+), Zn on S (4+), Zn on S (3+), S on Zn (4+), S on Zn (3+), S on P (3+) and S on P (2+) are left out, since each doesn't hold that charge here, and takes electrons from the valence band or from distant atoms. The Zn vacancy (4−), the Zn vacancy (3−) and Zn on S (−) are left out, since each doesn't hold that charge here, and gives electrons to the conduction band or to distant atoms. Whether a defect holds a charge was tested only in PBEsol or r²SCAN, so a state that is left out might be held with the Fermi level between r²SCAN's band edge and HSE06's. The p-type limit lies beyond r²SCAN's own band edge, so such a state could pin the Fermi level sooner. A hole or an electron in a wide orbital that is made of a band's own states is taken to move with that band's edge from r²SCAN to HSE06. The formation energies above include that change, which is 0.43 eV for the Zn vacancy (3+, spin 1/2) and 0.43 eV for S on Zn (+, spin 1/2)."]}, "run_times": {"this_property": ["Our DFT code, r²SCAN single point (28 atoms, 24 k-points): 19 s on 4 vCPUs (AMD EPYC).", "Our DFT code, r²SCAN single point (28 atoms, 64 k-points): 10 s on 16 vCPUs (AMD EPYC).", "Our DFT code, r²SCAN single point with band energies, 4 runs (28 atoms): from 8 s (24 k-points, bands at 11 k-points) to 14 s (24 k-points, bands at 47 k-points) on 16 vCPUs (AMD EPYC), summing to 44 s.", "Our DFT code, HSE06 single point with band energies (28 atoms, 30 k-points, bands at 2 k-points): 5.5 min on 32 vCPUs (AMD EPYC).", "Our DFT code, r²SCAN DFPT Γ-point phonons, permittivity and Born charges with their ground state (28 atoms, 30 k-points, further k-points of its own for the field's response): 2.6 min on 16 vCPUs (AMD EPYC).", "pydefect, finite-size charge corrections, 327 runs: 2 to 5 s each on 4 vCPUs, summing to 14 min.", "Our DFT code, r²SCAN DFPT permittivity and Born charges with their ground state (28 atoms, 30 k-points, further k-points of its own for the field's response): 62 s on 16 vCPUs (AMD EPYC).", "Our DFT code, RPA@r²SCAN dielectric matrix at one q-point with its ground state (28 atoms, 2 k-points, 2,612 empty bands, 100 eV screening cutoff): 3.3 min on 16 vCPUs (AMD EPYC).", "Our DFT code, DD-RSH-CAM single point (28 atoms, 30 k-points): 4.5 min on 32 vCPUs (AMD EPYC).", "Our DFT code, DD-RSH-CAM's screened stand-in single point with band energies (28 atoms, 30 k-points, bands at 2 k-points): 4.7 min on 32 vCPUs (AMD EPYC).", "Its runs, timed or not, include those on the perfect crystal, and any on an element, but not those behind its hull of competing phases."]}}